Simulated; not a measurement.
{"material": "amorphous SiO₂/largely crystalline HfO₂ with an oxide layer of 75% Ti and 25% Yb", "family": "dipole layers between amorphous silica and largely crystalline hafnia", "design": {"dopant": "Ti", "codopant": "Yb", "share": 25}, "added_cations_1e14_per_cm2": {"Ti": 5.44, "Yb": 1.81}, "method": "Learned potentials made this structure. NEP89 quenched the two films, and PET-MAD relaxed them, and then, with every mass set to 25 u, melted the middle of the stack at 5000 K, held it at 3200 K for 4.5 ps, cooled it to 1400 K in 9 ps and then to 100 K, and relaxed it. r²SCAN in VASP at 420 eV (PAW, Γ point, dipole correction) then relaxed it for up to 12 steps, towards 0.12 eV/Å. Atoms tagged 0 stayed where the potentials put them, and those tagged 2 moved as one body. A threshold shift is the vacuum step of a blank, which is the same stack with a layer of HfO₂, less this stack's. The learned potential is poor for open 4f shells, so it melted Lu in place of Yb, and only the DFT relaxation tells the two apart. There Yb is trivalent, with its 4f electrons held in the core, so their levels are left out of the gap. Our DFT code has no PAW file of Eu, Gd or Yb with 4f in the core, so VASP calculated these cells. The undoped ones are our DFT code's.", "check_against_measurements": "This method missed its check: for six elements, differences between mean shifts were 0.32 V off, where 0.25 was allowed and predicting no change gives 0.44. That supports a large change's direction, and not its size. The other quantities are unchecked. Measured with Ti alone, in other stacks: about +0.25 V for 1 nm of its oxide (Maeng et al., Applied Physics Letters 96, 082905, 2010). No measured shift was compared for Yb.", "limits": "There is no silicon channel, gate metal or fixed charge, and the layer was put at the interface by hand. The potentials have no explicit long-range electrostatics. PET-MAD's energies favour large dipoles more than r²SCAN's do, so it probably exaggerates differences between layers. The slab's free faces can set its gap. The melt's height is fixed by an assumed volume for each oxide, which the added thickness mostly repeats.", "note": "This is one small glass. Its step scatters from glass to glass by 0.6 to 1.2 V, depending on the layer, so only the mean of many is a prediction. A state's shares are of its weight inside VASP's PAW spheres, and another division would give other shares.", "zero_of_the_shifts": "The blank only adds HfO₂ to HfO₂, which should shift nothing, yet its vacuum step lies 0.26 ± 0.05 V from that of the stack with no layer, for an unknown cause. So the zero of these shifts is unsure by about that much, and those from the blank were mostly more negative than the measured ones. This layer's mean shift is negative from the blank and positive from the stack with no layer, so the calculation doesn't show which way it moves a threshold.", "threshold_shift_of_all_cells_V": {"mean": -0.087, "standard_error": 0.07, "cells": 126, "mean_from_the_stack_with_no_layer": 0.182}, "r2SCAN": {"vacuum_step_hafnia_less_silica_eV": -1.298, "slab_gap_eV": 2.841, "highest_filled_state_shares": {"Si": 0.0, "O": 0.97, "Hf": 0.01, "Ti": 0.01, "Yb": 0.02}, "lowest_empty_state_shares": {"Si": 0.01, "O": 0.1, "Hf": 0.02, "Ti": 0.86, "Yb": 0.01}, "threshold_shift_V": 0.031, "largest_force_left_eV_per_angstrom": 0.118, "dopants": {"Ti": {"effective_coordination_number": 4.87, "oxygen_bond_angstrom": 1.915, "share_of_its_oxygens_on_Si": 0.27, "share_of_its_oxygens_on_Hf": 0.69}, "Yb": {"effective_coordination_number": 5.09, "oxygen_bond_angstrom": 2.21, "share_of_its_oxygens_on_Si": 0.58, "share_of_its_oxygens_on_Hf": 0.5}}, "Si_O_Si_bridges": 40, "oxygens_on_one_Si": 16, "O_O_bonds": 0}, "structure_from_the_learned_potentials": {"cell_angstrom": [10.5, 10.5, 29.0], "elements": "Si O Si O O O O O O Si O O Si O O O Si O O O Si O O O Si O O O O O Si O Si Si Si Si Si Si O O O O O Si Si O O O Si O O Si O Si Si O O Si O Si O O O O Si O O O O O Si O O O O Hf O O O O Hf O O Hf O Hf Hf O O O O O Hf O Hf O Hf O Hf Hf Hf O Hf O Hf O Hf O Hf O O Hf O O Hf O Hf O O O O O O Hf Hf Hf Hf O O O O Hf O O O O O O O O O Hf O O O O O O Ti O O O Ti O O Ti O O Yb O O Ti O O Yb Ti Ti", "tags": "11010110011110111000000011111010111100011100100100101001100110111001000112222112122212121111211211121212221122211211221112111221122222221111221211111111111111111111111", "positions_angstrom": [[5.842, 0.789, 16.508], [5.048, 3.448, 12.822], [9.562, 9.841, 6.56], [0.192, 6.403, 14.067], [8.583, 8.67, 5.952], [10.379, 7.866, 11.951], [0.432, 1.702, 11.708], [3.155, 3.699, 8.115], [9.185, 4.072, 5.855], [4.195, 7.267, 10.524], [2.243, 0.398, 10.056], [9.335, 10.316, 11.396], [7.094, 7.488, 9.728], [2.905, 9.26, 7.847], [3.012, 8.357, 10.365], [5.841, 2.837, 10.393], [2.146, 9.378, 9.438], [1.441, 1.63, 7.55], [7.373, 2.01, 6.034], [2.531, 6.176, 7.565], [7.741, 3.559, 6.486], [5.068, 5.57, 7.844], [2.299, 7.861, 5.624], [6.284, 1.317, 8.306], [1.775, 1.781, 10.795], [1.245, 2.93, 9.792], [7.012, 5.986, 10.296], [3.149, 2.462, 11.348], [4.975, 0.803, 11.977], [8.574, 0.166, 7.576], [4.853, 10.385, 13.347], [7.752, 3.458, 8.141], [4.475, 7.339, 13.576], [7.079, 2.42, 9.309], [4.756, 2.357, 11.591], [9.287, 1.421, 11.576], [7.122, 0.737, 7.049], [2.515, 6.272, 5.947], [0.587, 4.054, 7.57], [1.124, 6.791, 16.453], [3.866, 6.482, 17.555], [3.663, 5.843, 9.896], [2.121, 0.061, 5.646], [1.067, 1.28, 5.981], [9.553, 7.15, 13.158], [4.037, 5.784, 5.47], [10.129, 0.573, 5.647], [0.546, 9.014, 9.718], [3.575, 5.255, 8.399], [0.416, 9.106, 7.071], [9.282, 9.572, 17.696], [7.108, 8.424, 6.65], [5.918, 9.86, 15.872], [5.492, 5.781, 6.284], [1.964, 9.177, 6.521], [8.387, 8.233, 10.383], [3.369, 6.607, 14.49], [1.657, 3.068, 8.287], [7.347, 8.009, 8.21], [0.07, 5.839, 15.576], [6.016, 6.948, 14.04], [6.373, 9.893, 6.491], [5.544, 8.019, 10.029], [4.535, 6.687, 12.046], [9.806, 8.874, 10.812], [0.985, 2.749, 5.272], [1.237, 5.369, 5.399], [8.347, 2.003, 10.3], [6.233, 7.219, 6.018], [6.572, 4.59, 5.958], [0.334, 4.105, 5.969], [8.809, 8.374, 13.949], [5.159, 5.022, 15.633], [2.46, 8.147, 21.907], [0.697, 3.213, 23.722], [4.209, 7.033, 22.194], [5.955, 5.627, 21.708], [4.363, 6.882, 20.034], [8.452, 0.396, 15.21], [7.713, 0.406, 23.659], [0.71, 8.42, 17.712], [4.205, 3.217, 23.721], [0.704, 0.404, 23.665], [4.203, 1.782, 22.196], [6.442, 9.979, 13.433], [0.709, 7.03, 22.201], [9.373, 5.582, 19.578], [7.701, 3.216, 23.718], [5.95, 3.525, 18.104], [7.501, 7.948, 16.164], [9.613, 7.16, 18.333], [0.686, 1.485, 20.173], [9.452, 4.366, 23.295], [7.748, 4.252, 19.749], [6.02, 5.316, 19.483], [2.448, 0.37, 21.71], [9.502, 0.223, 19.614], [5.765, 8.8, 18.37], [5.989, 10.482, 19.608], [2.451, 4.365, 23.296], [2.327, 0.344, 19.562], [5.953, 2.898, 21.9], [7.053, 6.018, 15.697], [4.202, 5.657, 23.662], [0.699, 1.78, 22.193], [4.216, 8.465, 23.722], [7.726, 8.057, 18.23], [2.138, 7.578, 18.946], [5.954, 4.367, 23.29], [7.709, 8.466, 23.72], [5.96, 8.15, 21.899], [3.027, 5.482, 16.106], [0.713, 5.928, 20.139], [9.452, 5.626, 21.715], [2.628, 5.727, 19.55], [4.203, 4.353, 19.759], [9.462, 9.618, 23.291], [9.463, 8.148, 21.907], [4.186, 1.616, 19.895], [2.288, 4.302, 18.014], [6.818, 0.952, 17.821], [0.714, 8.463, 23.728], [7.765, 9.509, 19.779], [3.971, 2.919, 18.333], [7.909, 2.798, 18.325], [7.704, 1.782, 22.189], [5.962, 9.615, 23.291], [7.627, 6.8, 20.02], [6.78, 6.131, 17.734], [5.957, 0.373, 21.708], [7.7, 5.658, 23.667], [7.709, 7.033, 22.195], [4.206, 0.406, 23.664], [2.45, 2.894, 21.91], [9.458, 0.373, 21.704], [2.446, 5.622, 21.712], [0.686, 9.58, 19.464], [4.047, 9.61, 19.929], [2.13, 1.81, 18.017], [9.875, 4.013, 18.305], [0.703, 5.655, 23.672], [2.461, 9.616, 23.296], [7.759, 1.575, 20.017], [9.451, 2.9, 21.902], [4.427, 1.187, 17.167], [0.734, 9.795, 16.114], [9.682, 1.527, 18.036], [8.538, 2.874, 16.236], [5.031, 3.414, 14.76], [4.135, 8.901, 13.32], [7.069, 4.138, 14.307], [6.171, 1.983, 15.368], [9.847, 0.483, 16.408], [0.647, 1.829, 15.96], [2.74, 9.587, 17.705], [7.478, 9.318, 14.759], [8.432, 6.068, 12.802], [3.948, 0.751, 14.38], [6.604, 5.393, 12.251], [8.646, 2.034, 12.948], [3.487, 3.332, 15.768], [3.917, 8.277, 18.595], [9.015, 5.663, 15.919], [0.93, 4.446, 15.845], [2.575, 0.658, 16.052], [7.924, 2.508, 14.636], [0.722, 3.148, 17.324]]}, "structure_after_r2SCAN": {"cell_angstrom": [10.5, 10.5, 29.0], "elements": "Si O Si O O O O O O Si O O Si O O O Si O O O Si O O O Si O O O O O Si O Si Si Si Si Si Si O O O O O Si Si O O O Si O O Si O Si Si O O Si O Si O O O O Si O O O O O Si O O O O Hf O O O O Hf O O Hf O Hf Hf O O O O O Hf O Hf O Hf O Hf Hf Hf O Hf O Hf O Hf O Hf O O Hf O O Hf O Hf O O O O O O Hf Hf Hf Hf O O O O Hf O O O O O O O O O Hf O O O O O O Ti O O O Ti O O Ti O O Yb O O Ti O O Yb Ti Ti", "tags": "11010110011110111000000011111010111100011100100100101001100110111001000112222112122212121111211211121212221122211211221112111221122222221111221211111111111111111111111", "positions_angstrom": [[6.351, 0.704, 16.363], [5.294, 3.408, 12.776], [9.562, 9.841, 6.56], [0.623, 6.316, 13.89], [8.583, 8.67, 5.952], [10.624, 7.731, 11.742], [0.596, 1.58, 11.644], [3.155, 3.699, 8.115], [9.185, 4.072, 5.855], [4.285, 7.229, 10.537], [2.44, 0.4, 10.016], [9.469, 10.228, 11.356], [7.196, 7.466, 9.718], [2.905, 9.26, 7.847], [3.132, 8.354, 10.364], [5.98, 2.893, 10.357], [2.272, 9.377, 9.431], [1.441, 1.63, 7.55], [7.373, 2.01, 6.034], [2.531, 6.176, 7.565], [7.741, 3.559, 6.486], [5.068, 5.57, 7.844], [2.299, 7.861, 5.624], [6.284, 1.317, 8.306], [1.952, 1.756, 10.774], [1.367, 2.926, 9.82], [7.171, 5.952, 10.258], [3.321, 2.422, 11.372], [5.269, 0.789, 11.82], [8.574, 0.166, 7.576], [5.302, 10.38, 13.192], [7.752, 3.458, 8.141], [4.827, 7.345, 13.508], [7.158, 2.388, 9.282], [4.94, 2.345, 11.541], [9.453, 1.335, 11.448], [7.122, 0.737, 7.049], [2.515, 6.272, 5.947], [0.587, 4.054, 7.57], [1.586, 6.692, 16.295], [4.348, 6.302, 17.457], [3.694, 5.836, 9.898], [2.121, 0.061, 5.646], [1.067, 1.28, 5.981], [9.926, 7.03, 13.029], [4.037, 5.784, 5.47], [10.129, 0.573, 5.647], [0.672, 9.056, 9.649], [3.575, 5.255, 8.399], [0.416, 9.106, 7.071], [9.819, 9.492, 17.487], [7.108, 8.424, 6.65], [6.401, 9.792, 15.679], [5.492, 5.781, 6.284], [1.964, 9.177, 6.521], [8.527, 8.179, 10.322], [3.765, 6.708, 14.523], [1.657, 3.068, 8.287], [7.347, 8.009, 8.21], [0.532, 5.744, 15.406], [6.388, 6.919, 13.862], [6.373, 9.893, 6.491], [5.652, 7.969, 10.064], [4.678, 6.624, 12.031], [9.956, 8.809, 10.728], [0.985, 2.749, 5.272], [1.237, 5.369, 5.399], [8.465, 1.905, 10.198], [6.233, 7.219, 6.018], [6.572, 4.59, 5.958], [0.334, 4.105, 5.969], [9.253, 8.308, 13.797], [5.554, 5.011, 15.429], [3.038, 8.052, 21.675], [1.275, 3.118, 23.49], [4.787, 6.938, 21.962], [6.532, 5.531, 21.476], [4.931, 6.806, 19.835], [8.945, 0.362, 15.03], [8.291, 0.311, 23.427], [1.246, 8.334, 17.526], [4.783, 3.122, 23.488], [1.281, 0.309, 23.433], [4.78, 1.687, 21.963], [6.899, 10.004, 13.229], [1.287, 6.935, 21.968], [9.935, 5.516, 19.37], [8.279, 3.121, 23.486], [6.487, 3.437, 17.902], [7.981, 7.895, 15.971], [10.142, 7.093, 18.132], [1.251, 1.395, 19.953], [10.029, 4.271, 23.063], [8.289, 4.198, 19.524], [6.56, 5.233, 19.272], [3.025, 0.274, 21.478], [10.057, 0.147, 19.396], [6.317, 8.742, 18.168], [6.552, 10.4, 19.405], [3.029, 4.27, 23.063], [2.885, 0.264, 19.355], [6.531, 2.802, 21.668], [7.508, 5.993, 15.51], [4.779, 5.562, 23.429], [1.277, 1.684, 21.961], [4.793, 8.37, 23.49], [8.269, 7.983, 18.028], [2.695, 7.528, 18.748], [6.532, 4.272, 23.057], [8.286, 8.371, 23.488], [6.537, 8.055, 21.666], [3.485, 5.398, 15.987], [1.269, 5.926, 19.915], [10.03, 5.531, 21.482], [3.178, 5.664, 19.337], [4.745, 4.283, 19.542], [10.04, 9.523, 23.059], [10.04, 8.052, 21.674], [4.748, 1.532, 19.692], [2.753, 4.22, 17.878], [7.367, 0.868, 17.639], [1.292, 8.367, 23.495], [8.323, 9.434, 19.554], [4.503, 2.856, 18.136], [8.447, 2.733, 18.14], [8.282, 1.687, 21.957], [6.54, 9.52, 23.058], [8.181, 6.718, 19.796], [7.274, 6.07, 17.523], [6.534, 0.278, 21.476], [8.278, 5.563, 23.435], [8.287, 6.938, 21.962], [4.783, 0.311, 23.431], [3.028, 2.799, 21.678], [10.035, 0.277, 21.472], [3.023, 5.526, 21.48], [1.235, 9.517, 19.237], [4.606, 9.529, 19.738], [2.673, 1.723, 17.836], [10.42, 3.936, 18.147], [1.281, 5.56, 23.44], [3.038, 9.52, 23.063], [8.341, 1.495, 19.809], [10.029, 2.805, 21.67], [4.949, 1.069, 17.046], [1.292, 9.699, 15.935], [10.242, 1.454, 17.822], [9.046, 2.865, 16.105], [5.476, 3.338, 14.674], [4.561, 8.916, 13.218], [7.441, 4.078, 14.193], [6.661, 1.922, 15.26], [10.388, 0.385, 16.201], [1.178, 1.738, 15.757], [3.29, 9.518, 17.52], [7.938, 9.304, 14.568], [8.754, 5.964, 12.778], [4.479, 0.786, 14.265], [6.894, 5.341, 12.209], [8.845, 2.022, 12.787], [3.994, 3.224, 15.796], [4.471, 8.213, 18.416], [9.468, 5.602, 15.749], [1.414, 4.36, 15.663], [3.094, 0.595, 15.904], [8.361, 2.481, 14.527], [1.247, 3.047, 17.164]]}, "run_times": ["melt and quench of 2 cells with the learned potential PET-MAD, 64 runs (167 atoms): 2,597 to 5,814 s each on 4 vCPUs (AMD EPYC, Intel Xeon).", "r²SCAN relaxation in VASP, 128 runs (167 atoms): 1,083 to 16,173 s each on 16 vCPUs (AMD EPYC, Intel Xeon).", "HSE06 single point in VASP, 4 runs (167 atoms): 1,856 to 2,210 s each on 16 vCPUs (AMD EPYC, Intel Xeon)."]}